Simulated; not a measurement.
{"series": "A molecule breaks one of a surface atom's bonds (the etchant: HF; the proton's relay: HF; the surface: β-Si₃N₄(0001) with 6.0 Cl and 6.0 NH per nm²; the site: 1; the atom's end groups: Cl; the atom's bonds to the solid: 3; the kind of bond: one to the solid)", "what_changes": "the bond", "about": "These values are gathered from the members' own records, and the series may have further members that aren't given here. A pair of members is compared in the methods that have both. The methods disagree on it if two put it in opposite orders, each by more than any stated margin, and it's otherwise too close to tell if one is within that margin. Signs are counted likewise. A percentage is null where the mean size is within the margin. Agreement between methods doesn't show that they're right.", "quantities": [{"quantity": "the adsorption energy, in eV", "methods_and_checks": ["Plane-wave PAW DFT on slabs in VASP 6.6.1, with no zero-point terms. A learned potential proposed the structures, r²SCAN+rVV10 converged them, and any other method is a single point on those. Where 17 saddles from the same search were set against experiments, mostly for small molecules on silicon and metals, r²SCAN+rVV10's energy from the gas was off by 0.38 eV on average (70% of their mean size), and too low in 16. Against seven measured activation energies of eliminations from silanes, halodisilanes and germanes in the gas, r²SCAN+rVV10 with zero-point terms was off by 0.18 eV on average (8%), and missed our mark on the changes between like reactions (0.28 eV off, or about 100% of their mean size). On those molecules ωB97M-V (7%) and CCSD(T) (5%) met our marks. The highest step of one atom's removal didn't predict the measured activation energies of eight whole etches of Si and SiO₂, and missed our mark. Three of those, all by halogens or their atoms, had a stage for which no path to a stable product was found, and the other five were off by 0.8 eV on average (about 80%). These checks, and any counts of repeated searches, are from calculations in our DFT code, another code. The quickest 26 of 28 steps that were searched afresh in both codes had the same sort of outcome, though in one a search found only a part of the path. Their r²SCAN+rVV10 barriers and other energies differed by a mean 0.018 eV (under 2%), and by at most 0.05 eV but for two reaction energies (0.13 and 0.28 eV), whose searches probably found different products. The other 2 weren't compared. RPBE has no dispersion term, so can put a state that dispersion binds, as it does a large adsorbed molecule, far too high. The methods' agreement is therefore also counted without it. A value “on a cluster” is a hybrid's on the slab, corrected to the named method on a cluster that is cut from it, and so isn't independent of that hybrid's."], "members": [{"member": "to *N (a back bond)", "note": "Its own record lists a doubt. Its path starts with one bond already parted, for which no saddle was located.", "r²SCAN+rVV10": -0.61, "CCSD(T) on a cluster": -0.47, "HSE06-D3(BJ)": -0.51, "rev-vdW-DF2": -0.52, "RPBE": -0.14, "ωB97M-V on a cluster": -0.51}, {"member": "to *NH (a back bond)", "note": "Its own record lists a doubt. Its path passes a lower adduct in which the bond stays as a dative one (intermediate 2, 0.87 eV below the product in r²SCAN+rVV10 with the relay still bound, and perhaps far less without it), and like steps that are written as additions stop at that adduct.", "r²SCAN+rVV10": -0.59, "CCSD(T) on a cluster": -0.45, "HSE06-D3(BJ)": -0.49, "rev-vdW-DF2": -0.49, "RPBE": -0.11, "ωB97M-V on a cluster": -0.49}], "agreement": {"margin": 0.03, "all methods but CCSD(T) on a cluster and RPBE and ωB97M-V on a cluster": {"on_each_member's_sign": {"agree": 2, "disagree": 0}, "on_each_pair's_order": {"agree": 0, "disagree": 0, "too_close_to_tell": 1}}, "all methods": {"on_each_member's_sign": {"agree": 2, "disagree": 0}, "on_each_pair's_order": {"agree": 0, "disagree": 0, "too_close_to_tell": 1}}, "HSE06-D3(BJ) against r²SCAN+rVV10": {"on_each_member's_sign": {"agree": 2, "disagree": 0}, "on_each_pair's_order": {"agree": 0, "disagree": 0, "too_close_to_tell": 1}, "mean_difference": 0.1, "mean_absolute_difference_as_percent_of_the_mean_size": 16.7, "mean_absolute_difference_in_changes_between_members_as_percent_of_their_mean_size": null}, "rev-vdW-DF2 against r²SCAN+rVV10": {"on_each_member's_sign": {"agree": 2, "disagree": 0}, "on_each_pair's_order": {"agree": 0, "disagree": 0, "too_close_to_tell": 1}, "mean_difference": 0.095, "mean_absolute_difference_as_percent_of_the_mean_size": 15.8, "mean_absolute_difference_in_changes_between_members_as_percent_of_their_mean_size": null}, "CCSD(T) on a cluster against r²SCAN+rVV10": {"on_each_member's_sign": {"agree": 2, "disagree": 0}, "on_each_pair's_order": {"agree": 0, "disagree": 0, "too_close_to_tell": 1}, "mean_difference": 0.14, "mean_absolute_difference_as_percent_of_the_mean_size": 23.3, "mean_absolute_difference_in_changes_between_members_as_percent_of_their_mean_size": null}, "RPBE against r²SCAN+rVV10": {"on_each_member's_sign": {"agree": 2, "disagree": 0}, "on_each_pair's_order": {"agree": 0, "disagree": 0, "too_close_to_tell": 1}, "mean_difference": 0.475, "mean_absolute_difference_as_percent_of_the_mean_size": 79.2, "mean_absolute_difference_in_changes_between_members_as_percent_of_their_mean_size": null}, "ωB97M-V on a cluster against r²SCAN+rVV10": {"on_each_member's_sign": {"agree": 2, "disagree": 0}, "on_each_pair's_order": {"agree": 0, "disagree": 0, "too_close_to_tell": 1}, "mean_difference": 0.1, "mean_absolute_difference_as_percent_of_the_mean_size": 16.7, "mean_absolute_difference_in_changes_between_members_as_percent_of_their_mean_size": null}}}, {"quantity": "the reaction energy, in eV", "methods_and_checks": ["Plane-wave PAW DFT on slabs in VASP 6.6.1, with no zero-point terms. A learned potential proposed the structures, r²SCAN+rVV10 converged them, and any other method is a single point on those. Where 17 saddles from the same search were set against experiments, mostly for small molecules on silicon and metals, r²SCAN+rVV10's energy from the gas was off by 0.38 eV on average (70% of their mean size), and too low in 16. Against seven measured activation energies of eliminations from silanes, halodisilanes and germanes in the gas, r²SCAN+rVV10 with zero-point terms was off by 0.18 eV on average (8%), and missed our mark on the changes between like reactions (0.28 eV off, or about 100% of their mean size). On those molecules ωB97M-V (7%) and CCSD(T) (5%) met our marks. The highest step of one atom's removal didn't predict the measured activation energies of eight whole etches of Si and SiO₂, and missed our mark. Three of those, all by halogens or their atoms, had a stage for which no path to a stable product was found, and the other five were off by 0.8 eV on average (about 80%). These checks, and any counts of repeated searches, are from calculations in our DFT code, another code. The quickest 26 of 28 steps that were searched afresh in both codes had the same sort of outcome, though in one a search found only a part of the path. Their r²SCAN+rVV10 barriers and other energies differed by a mean 0.018 eV (under 2%), and by at most 0.05 eV but for two reaction energies (0.13 and 0.28 eV), whose searches probably found different products. The other 2 weren't compared. RPBE has no dispersion term, so can put a state that dispersion binds, as it does a large adsorbed molecule, far too high. The methods' agreement is therefore also counted without it. A value “on a cluster” is a hybrid's on the slab, corrected to the named method on a cluster that is cut from it, and so isn't independent of that hybrid's."], "members": [{"member": "to *N (a back bond)", "note": "Its own record lists a doubt. It's to the lowest product found. The path's own is +0.23 eV in r²SCAN+rVV10.", "r²SCAN+rVV10": -0.1, "HSE06-D3(BJ)": 0.14, "rev-vdW-DF2": 0.03, "RPBE": 0.28}, {"member": "to *NH (a back bond)", "note": "Its own record lists a doubt. Its path passes a lower adduct in which the bond stays as a dative one (intermediate 2, 0.87 eV below the product in r²SCAN+rVV10 with the relay still bound, and perhaps far less without it), and like steps that are written as additions stop at that adduct.", "r²SCAN+rVV10": 1.29, "CCSD(T) on a cluster": 1.51, "HSE06-D3(BJ)": 1.43, "rev-vdW-DF2": 1.25, "RPBE": 1.77, "ωB97M-V on a cluster": 1.43}], "agreement": {"margin": 0.03, "all methods but RPBE and CCSD(T) on a cluster and ωB97M-V on a cluster": {"on_each_member's_sign": {"agree": 1, "disagree": 1}, "on_each_pair's_order": {"agree": 1, "disagree": 0}}, "all methods": {"on_each_member's_sign": {"agree": 1, "disagree": 1}, "on_each_pair's_order": {"agree": 1, "disagree": 0}}, "HSE06-D3(BJ) against r²SCAN+rVV10": {"on_each_member's_sign": {"agree": 1, "disagree": 1}, "on_each_pair's_order": {"agree": 1, "disagree": 0}, "mean_difference": 0.19, "mean_absolute_difference_as_percent_of_the_mean_size": 27.3, "mean_absolute_difference_in_changes_between_members_as_percent_of_their_mean_size": 7.2}, "rev-vdW-DF2 against r²SCAN+rVV10": {"on_each_member's_sign": {"agree": 1, "disagree": 0, "too_close_to_tell": 1}, "on_each_pair's_order": {"agree": 1, "disagree": 0}, "mean_difference": 0.045, "mean_absolute_difference_as_percent_of_the_mean_size": 12.2, "mean_absolute_difference_in_changes_between_members_as_percent_of_their_mean_size": 12.2}, "RPBE against r²SCAN+rVV10": {"on_each_member's_sign": {"agree": 1, "disagree": 1}, "on_each_pair's_order": {"agree": 1, "disagree": 0}, "mean_difference": 0.43, "mean_absolute_difference_as_percent_of_the_mean_size": 61.9, "mean_absolute_difference_in_changes_between_members_as_percent_of_their_mean_size": 7.2}}}]}